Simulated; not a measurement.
{"formula": "Cu3SbSe3", "space_group": "Pnma", "property": "an insulator's quasiparticle gap, as photoemission measures it", "method": {"name": "G₀W₀, starting from the crystal as relaxed in r²SCAN", "program": "dft", "settings": {"start": "HSE06"}, "as_run": ["G₀W₀ from HSE06, by the DFT code, on the structure that r²SCAN relaxed in the DFT code, with the screening's full dependence on frequency and without spin–orbit coupling or phonons."], "by_quantity": ["band gap, least direct gap: G₀W₀ from HSE06"], "in_general": "One step of many-body perturbation theory corrects a starting functional's band edges for screened exchange and correlation. Excitons, phonons and spin–orbit coupling, which usually lower absorption edges, are left out. Started from r²SCAN it averaged 0.1 eV above 24 simple solids' measured gaps, and started from HSE06 0.3, scattering by 0.2. Those tests extrapolated the basis, where this calculation takes the DFT code's correction for it, and their errors needn't hold where compact d or f levels form a band edge. The DFT code calculates the quasiparticle levels. Our own scripts extrapolate them in k-points, apply the DFT code's correction for the incomplete basis, interpolate the corrections onto the crystal's denser bands, and for heavy atoms may estimate spin–orbit coupling from its effect in r²SCAN."}, "notes": ["G₀W₀ from HSE06, by the DFT code, on the structure that r²SCAN relaxed in the DFT code, with the screening's full dependence on frequency and without spin–orbit coupling or phonons."], "caution": "Some of these results are doubtful; see the notes after them.", "structure": {"cell": {"a": 8.017, "b": 10.604, "c": 6.829}, "sites": [["Cu", "4c", 0.209, 0.25, 0.0532], ["Cu", "8d", 0.1034, 0.0508, 0.2269], ["Sb", "4c", 0.2472, 0.25, 0.6165], ["Se", "4c", 0.0089, 0.25, 0.3555], ["Se", "8d", 0.1576, 0.0598, 0.8449]], "relaxed_in": "r²SCAN", "starting_structure": "a measured one from the Crystallography Open Database"}, "values": {"band_gap_by_G₀W₀_from_HSE06_in_eV": 1.5, "least_direct_gap_by_G₀W₀_from_HSE06_in_eV": 1.67, "excess_of_the_least_direct_gap_over_the_band_gap_by_G₀W₀_from_HSE06_in_eV": 0.17}, "notes_on_the_results": {"notes": ["Band gap by G₀W₀: 1.50 eV, indirect, from Γ to the zone-boundary point k = (0, 0.5, 0.5). The least direct gap is 1.67 eV, at a point near k = (0.14, 0, 0). Here k is in the reciprocal axes of the conventional cell.", "In HSE06, G₀W₀'s two edge states lie 1.35 eV apart. The quasiparticles' weights Z are 0.75 at the top and 0.79 at the bottom.", "Convergence: 12 k-points, with the screening and the empty bands cut off at 100 eV, give an unconverged 1.09 eV between the final edge states. Extrapolating the mesh, from 4 and 12 points, changes that by 0.00 eV. The DFT code's own correction for the incomplete basis, taken from two further runs on that finer mesh, one without it and one with it and with the program's own choice of bands and screening cutoff, changes those states' separation by +0.42 eV. An edge lies between the mesh's points, where the correction is interpolated. The numerical error is about ±0.25 eV, mostly from the basis. That error's share from the basis isn't measured for this crystal, but is taken as 40% of the correction, and at least 0.25 eV.", "The compact d levels of Cu converge very slowly with the basis in GW, so where they form a band edge, the gap rests on the DFT code's correction for that basis, and may be off by a few tenths of an eV. Spin–orbit coupling narrows r²SCAN's gap by 0.03 eV."], "on_the_method": {"caveats": ["The compact d levels of Cu converge very slowly with the basis in GW, so where they form a band edge, the gap rests on the DFT code's correction for that basis, and may be off by a few tenths of an eV.", "An edge lies between the mesh's points, where the correction is interpolated. The numerical error is about ±0.25 eV, mostly from the basis. That error's share from the basis isn't measured for this crystal, but is taken as 40% of the correction, and at least 0.25 eV."], "uncertainty_of_the_calculation": {"band gap": "0.25 eV"}}}, "run_times": {"this_calculation": ["G₀W₀@HSE06 quasiparticle energies with their ground state (28 atoms, 4 k-points, 1,558 bands, 100 eV screening cutoff): 59 s on 16 vCPUs (AMD EPYC).", "G₀W₀@HSE06 quasiparticle energies with their ground state (28 atoms, 12 k-points, 1,558 bands, 100 eV screening cutoff): 92 s on 60 vCPUs (AMD EPYC).", "G₀W₀@HSE06 quasiparticle energies without the basis correction, with their ground state (28 atoms, 12 k-points, 1,558 bands, 100 eV screening cutoff): 7.2 min on 16 vCPUs (Intel Xeon).", "G₀W₀@HSE06 quasiparticle energies with the basis correction, with their ground state (28 atoms, 12 k-points, 1,035 bands, 100 eV screening cutoff): 6.7 min on 16 vCPUs (Intel Xeon).", "r²SCAN single point with band energies, 2 runs (28 atoms, 54 k-points): 10 s (bands at 1 k-point) and 19 s (bands at 4 k-points) on 16 vCPUs (AMD EPYC).", "r²SCAN+SOC single point with band energies (28 atoms, 24 k-points, with a search for the band edges over many further k-points): 66 s on 16 vCPUs (AMD EPYC).", "Together these used 5.9 vCPU-hours."]}}